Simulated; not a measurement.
{"formula": "Sc3TiCo2", "space_group": "Cmcm", "property": "a calculation that gave no result", "of": {"calculation": "magnetocrystalline anisotropy", "settings": {"functional": "r2SCAN", "self-consistent": false}}, "method": {"name": "magnetocrystalline anisotropy, for the crystal as relaxed in r²SCAN", "program": "dft"}, "notes": ["The remaining notes are on the crystal's structure and ground state.", "r²SCAN puts the magnetic metals Cr, Fe and Co too low in energy beside many of their compounds, so one that has been made can seem unstable, most of all where that element is among its competing phases.", "r²SCAN can give a metal moments that are too large, or that the real one lacks, and can choose the wrong order."], "structure": {"cell": {"a": 8.635, "b": 8.838, "c": 5.549}, "sites": [["Sc", "4c", 0, 0.0809, 0.25], ["Sc", "8g", 0.1799, 0.7529, 0.25], ["Ti", "4c", 0, 0.4391, 0.25], ["Co", "8e", 0.2648, 0, 0]], "relaxed_in": "r²SCAN", "starting_structure": "a calculated one from the Alexandria database"}, "ground_state": {"method": "r²SCAN", "program": "dft", "energy_above_hull_meV_per_atom": 117, "magnetic_order": "ferrimagnetic"}, "notes_on_the_results": {"notes": ["The anisotropy is not settled, since the spins' response to spin–orbit coupling could not be solved."]}, "run_times": {"this_calculation": ["r²SCAN single point with force-theorem magnetic anisotropy, stopped by an error (12 atoms, 216 k-points, spin-polarised): 62 s on 16 vCPUs (AMD EPYC)."]}}